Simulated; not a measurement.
{"formula": "NdCu3Fe4O12", "space_group": "Im-3", "property": "relaxed structure and formation energy", "method": {"name": "r²SCAN+U (U = 2.5 eV on Fe)", "program": "our DFT code", "known_error": "On oxides and halides with a U in our tests, it missed measured formation enthalpies by 0.03 eV per atom and volumes by 1% on average. Its competing phases and elements may have used one too. Put on one zero, their energies agreed within 0.13 meV per atom in nine of ten, but about one magnetic run in fifty ended in another state."}, "notes": ["A learned potential took the relaxation's first steps, and DFT finished it. No distortion of lower symmetry was looked for, except any that an order of spins or orbitals brings, so the crystal may be unstable against one.", "The hull is built from a list of measured and predicted phases of these elements, in the same method. Most of those were relaxed by a learned potential and then loosely by DFT, which in a few left the potential's cell as it was.", "The energies of the metals with a U, and of O₂, F₂ and Cl₂, each have a shift that is fitted to measured formation enthalpies.", "The measured crystal that matches it was made under high pressure, and may be only metastable at normal pressure.", "The formation energy is relative to double hcp Nd, fcc Cu, Fe's fitted energy and O₂'s fitted energy.", "Our list of phases has no other structure of this formula, so none was compared.", "Nd is calculated as trivalent, with its 4f electrons held in the core, so their moment and levels are left out. Its PAW file is pslibrary's, regenerated with an added f projector that was set by agreement with VASP.", "Holding 4f in the core leaves false steps in formation energy from one lanthanide to the next. In our tests against measurement, and relative to La₂O₃, the sesquioxides in plain r²SCAN are bound too weakly by 0.4 eV for each Pr, 0.25 for Nd and 0.1 for Sm, and too strongly by up to 0.1 for Tb to Er and 0.2 for Tm. Gd's and Lu's, with 4f in the valence, are 0.15 and 0.2 too weak on that scale. The steps are smaller in alloys. The energy above the hull mostly cancels these steps. r²SCAN binds monovalent Cu in oxides too weakly against divalent Cu and the metal, by about 0.1 eV for each Cu atom in our test against measurement. So it makes Cu₂O unstable against CuO and Cu, though the real one is stable. A frozen 4f shell overstates the lanthanides' contraction. In our r²SCAN tests against measured cells, insulators' volumes were typically 2% too large with Pr or Nd and 1 to 2% too small with Dy to Tm, against 0.5% too large with Y, La or Lu.", "Its gap is called direct or indirect in the zone of the magnetic cell, which is twice as large as the crystal's primitive cell and folds its bands.", "In our tests on oxides, the gap in r²SCAN with a U missed measured ones by 0.5 eV on average, and was about as often too wide as too narrow.", "r²SCAN+U can choose the wrong magnetic order, or give one to a crystal that really has none."], "structure": {"cell": {"a": 7.401}, "sites": [["Nd", "2a", 0, 0, 0], ["Cu", "6b", 0, 0.5, 0.5], ["Fe", "8c", 0.25, 0.25, 0.25], ["O", "24g", 0, 0.1664, 0.3112]], "relaxed_in": "r²SCAN+U (U = 2.5 eV on Fe)", "before_relaxation": {"source": "a measured one from the Crystallography Open Database", "space_group": "Im-3", "cell": {"a": 7.348}, "sites": [["Nd", "2a", 0, 0, 0], ["Cu", "6b", 0, 0.5, 0.5], ["Fe", "8c", 0.25, 0.25, 0.25], ["O", "24g", 0, 0.1758, 0.3038]]}}, "values": {"formation_energy_eV_per_atom": -1.616, "energy_above_hull_meV_per_atom": 0, "band_gap_eV": 1.02, "gap_is_direct": true, "least_direct_gap_eV": 1.02, "density_g_per_cm3": 6.15, "volume_Å3_per_atom": 10.14, "magnetic_order_without_4f_moments": "antiferromagnetic", "kind_of_order_is_decided_in_this_method": true, "net_moment_without_4f_moments_μB_per_formula_unit": 0.0, "dimensions_of_bonding": 3, "is_polar": false, "nearest_neighbours_Å": {"Cu–O": 1.86, "Fe–O": 2.0, "Nd–O": 2.61}, "neighbours": {"Nd": "12 O at 2.61 Å [NdO₁₂ icosahedron]", "Cu": "4 O at 1.86 Å [CuO₄ square, angles 83 to 97°]", "Fe": "6 O at 2.00 Å [FeO₆ octahedron]", "O": "1 Cu at 1.86 Å, 2 Fe at 2.00 Å and 1 Nd at 2.61 Å"}, "shortest_distances_of_other_pairs_Å": {"Nd–Fe": 3.2, "Cu–Fe": 3.2, "Nd–Cu": 3.7, "Cu–Cu": 3.7, "Fe–Fe": 3.7}, "lowest_mixture_of_other_formulas": [{"formula": "Fe2O3", "space_group": "R-3c", "share_of_atoms": 0.5, "formation_energy_eV_per_atom": -1.703, "structure_is_from": "the Materials Project"}, {"formula": "NdCu2O4", "space_group": "C2/c", "share_of_atoms": 0.28, "formation_energy_eV_per_atom": -1.93, "structure_is_from": "the Materials Project"}, {"formula": "NdCu7O12", "space_group": "Im-3", "share_of_atoms": 0.2, "formation_energy_eV_per_atom": -1.122, "structure_is_by_analogy": true}, {"formula": "O2", "share_of_atoms": 0.02}], "energy_above_that_mixture_meV_per_atom": 0}, "measured": ["Measured at 300 K: a = 7.348 Å (Yamada et al., Inorganic Chemistry, 2013; COD 4336924). That crystal was made under high pressure. The relaxed volume is 2.2% larger. In the measured cell, the relaxed fractional coordinates put every atom within 0.09 Å of its measured place. One Cu atom's 4 nearest O in the measured crystal lie at a mean of 1.94 Å, and in the relaxed one the same atoms lie at a mean of 1.86 Å. Either the calculation or the measurement may be at fault, since published coordinates are often much less sure than the cell.", "Measured: volume 9.92 Å³/atom (300 K, diffraction).", "Measured: volume 10.06 Å³/atom (100 K, diffraction)."], "notes_on_the_results": {"notes": ["Through its 12 O, Nd shares faces with 8 Fe, and edges with 6 Cu. Through its 4 O, Cu shares edges with 2 Nd, and corners with 8 Fe. Through its 6 O, Fe shares faces with 2 Nd, and corners with 6 Cu and 6 Fe (Fe–O–Fe 135°).", "The relaxed crystal is itself among the listed phases, one from the Materials Project, and the Materials Project or the COD lists a sample in its space group.", "Occupations of the d shells' natural orbitals, out of 1 for each spin, with U = 2.5 eV on Fe: Fe, majority 1.00, 0.99 × 2, 0.98 × 2 and minority 0.27 × 2, 0.11, 0.09 × 2."]}, "run_times": {"relaxation_and_ground_state": ["The learned potential PET-OMat, first guess at the structure, which DFT may not use (20 atoms): 7 s on 4 vCPUs (Intel Xeon).", "Our DFT code, r²SCAN+U single point, 7 runs (20 atoms): from 14 s (5×5×5 k-mesh, light settings) to 23 s (4×4×4 k-mesh, spin-polarised) on 4 vCPUs (AMD EPYC), summing to 2.2 min.", "Our DFT code, r²SCAN+U single point, 8 runs (spin-polarised): from 11 s (20 atoms, 5×5×5 k-mesh, light settings) to 67 s (40 atoms, 108 k-points, light settings) on 16 vCPUs (AMD EPYC), summing to 4.6 min.", "Our DFT code, r²SCAN+U search for the lowest filling of the orbitals (20 atoms, 3×3×3 k-mesh, spin-polarised, light settings): 41 s on 4 vCPUs (AMD EPYC).", "Our DFT code, r²SCAN+U relaxation, 2 runs (spin-polarised, 5 steps): 16 s (40 atoms, 3×3×3 k-mesh) and 19 s (20 atoms, 6×6×6 k-mesh) on 16 vCPUs (AMD EPYC).", "Our DFT code, r²SCAN+U single point with band energies, 2 runs (40 atoms, 5×5×5 k-mesh, spin-polarised): 19 s (bands at 9 k-points) and 22 s (bands at 17 k-points) on 16 vCPUs (AMD EPYC).", "Together these used 1.8 vCPU-hours."]}}